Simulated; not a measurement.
{"formula": "Sc3In", "space_group": "P6_3/mmc", "property": "relaxed structure and ground state", "method": {"name": "r²SCAN+D3", "program": "dft", "in_general": "The crystal is relaxed with density functional theory in a plane-wave PAW code, using r²SCAN+D3, with spin. That is r²SCAN, a meta-GGA functional, with the D3(BJ) correction for dispersion forces. DFT starts from a learned potential's guess (PET-MAD or PET-OMat) where that lies near the starting structure, and from the starting structure too where the guess goes far. A few collinear magnetic orders are tried wherever a moment survives, and the relaxation keeps the starting symmetry unless such an order lowers it. All this is at 0 K, for perfectly ordered crystals, without zero-point energy, spin–orbit coupling or a Hubbard U. D3 adds an attraction between pairs of atoms, whose strength goes by their elements and their numbers of neighbours. It is used with Becke–Johnson damping and without its three-body term. D4 has one, but its pair terms differ too, since they depend on charges and have other fitted numbers. In the binding between layers, chains or molecules, that difference outweighed the triples in about half of 38 crystals that we compared. For some elements the pairs' strength can change abruptly with the number of neighbours, which put steps of up to 75 meV per atom in the energies of their measured crystals as we scaled the cells. Such steps turned up with Cr, Mn, Fe, Co, Ni, Ge, Mo, Tc, Ru, Pd, In, Sn, W, Re, Tl and Pb, though seldom with some of them."}, "notes": ["The dispersion term of r²SCAN+D3 can change abruptly with an atom's number of neighbours. As we scaled measured crystals' cells, this put steps of up to 5 meV per atom in the energies of some with In. We didn't check this crystal or its elements' references for such a step. One could make its cell and energy wrong."], "structure": {"cell": {"a": 6.358, "c": 5.18}, "sites": [["Sc", "6h", 0.8307, 0.6614, 0.25], ["In", "2c", "1/3", "2/3", 0.25]], "relaxed_in": "r²SCAN+D3", "starting_structure": "a measured one from the Crystallography Open Database", "before_relaxation": {"space_group": "P6_3/mmc", "cell": {"a": 6.421, "c": 5.183}, "sites": [["Sc", "6h", 0.833, 0.666, 0.25], ["In", "2c", "1/3", "2/3", 0.25]]}}, "values": {"volume_Å3_per_atom": 22.67, "density_g_per_cm3": 4.57, "formation_energy_eV_per_atom": -0.398, "band_gap_eV": 0.0, "magnetic_order": "ferromagnetic", "net_spin_moment_μB_per_formula_unit": 1.88, "largest_atomic_spin_moment_μB": 0.46}, "measured": ["Measured at an unlisted temperature: a = 6.421 Å and c = 5.183 Å (Compton and Matthias, Acta Crystallographica 15, 94, 1962; COD 2310365). The relaxed volume is 2.0% smaller. In the measured cell, the relaxed fractional coordinates put every atom within 0.03 Å of its measured place."], "notes_on_the_results": {"notes": ["Relaxed Sc₃In: space group P6_3/mmc, 8 atoms in the primitive cell, 22.67 Å³ per atom, 4.57 g/cm³", "Neighbours: Sc has 8 Sc (2 at 3.13, 4 at 3.19 and 2 at 3.23 Å) and 4 In (2 at 3.16 and 2 at 3.18 Å) [anticuboctahedron]. In has 12 Sc (6 at 3.16 and 6 at 3.18 Å) [anticuboctahedron].", "Formation energy: −0.398 eV per atom, from hcp Sc (space group P6_3/mmc, ferromagnetic in r²SCAN+D3, unlike the real metal; the moments lower it by about 40 meV per atom) and fcc In (space group Fm-3m, not its usual form).", "Magnetism: ferromagnetic, with a net moment of 1.88 μB per formula unit (μ₀M = 0.241 T). The moments within atomic spheres, whose radii are about 0.4 of each atom's shortest bond and so grow with it, are Sc 0.46, In −0.08 μB.", "This is the lowest state found from 11 collinear starts. On the structure relaxed from parallel spins, rougher runs with fewer k-points give the states these energies in meV per Sc, by the share of Sc–Sc pairs that are opposed: parallel, 0; 1/3 at 3.19 Å and 1/3 at 4.47 Å, +13.1; half at 3.19 Å and half at 4.47 Å (0.3 μB on Sc), +20; none at 3.19 Å and half at 4.47 Å (0.3 μB on only 2/3 of the Sc), +25. With each relaxed and with the full k-points, the best other state lies 12.3 meV per Sc higher. The list leaves out the state without moments, which lies at +65.", "Band gap (r²SCAN+D3): none, so it is a metal. The density of states at the Fermi level, averaged over about 0.1 eV, is 0.75 per eV per atom. Its spin polarisation is 79%, in favour of the majority spin."]}, "run_times": {"this_calculation": ["r²SCAN+D3 single point, 7 runs (8 atoms): from 7 s (252 k-points, light settings) to 32 s (252 k-points, spin-polarised, light settings) on 4 vCPUs (AMD EPYC), summing to 1.8 min.", "r²SCAN+D3 single point, 6 runs (16 atoms, spin-polarised): from 7 s (144 k-points, light settings) to 54 s (320 k-points) on 16 vCPUs, summing to 1.7 min.", "r²SCAN+D3 relaxation, 3 runs (spin-polarised): from 9 s (8 atoms, 252 k-points, 5 steps) to 29 s (16 atoms, 108 k-points, 4 steps) on 16 vCPUs (AMD EPYC), summing to 62 s.", "r²SCAN+D3 single point (8 atoms, 252 k-points, spin-polarised, light settings): 29 s on 4 vCPUs (AMD EPYC).", "r²SCAN+D3 single point, 2 runs (16 atoms, 126 k-points, spin-polarised, light settings): 19 to 42 s each on 16 vCPUs (AMD EPYC).", "r²SCAN+D3 single point with band energies (8 atoms, 640 k-points, bands at 136 k-points, spin-polarised): 8 s on 16 vCPUs (AMD EPYC).", "s-dftd3, D3 dispersion energies at several volumes (8 atoms): 2 s on 4 vCPUs (Intel Xeon).", "Together these used 71 vCPU-minutes."]}}